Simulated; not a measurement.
{"formula": "In6S7", "space_group": "P2_1/m", "property": "Seebeck coefficient against doping and temperature", "of": {"carriers": "holes"}, "method": {"name": "Boltzmann equation at a constant relaxation time, on r²SCAN's bands with spin–orbit coupling", "program": "The DFT code and BoltzTraP2 26.3.1", "known_error": "In our tests on 18 doped crystals with gaps under 1 eV in r²SCAN, it missed 76 measured coefficients by 24 μV/K in the median, and nine in ten by under 100. Our checks add no k-points between the lines that a note describes, so a value can occasionally be off by several times what they show, above all where many bands cross near an edge, as in a supercell."}, "notes": ["Each mass is that of one parabolic band with as many holes and the same conductivity or Seebeck coefficient. Those are of the holes alone, and count the undoped crystal's own among them.", "The values without an axis are for grains of all orientations side by side. In so low a symmetry the axes are the conductivity's principal ones, which are found anew at each doping and temperature.", "While one sign of carrier conducts, the coefficient depends on how the relaxation time changes with energy, and not on its length. The second set of values has scattering in proportion to the density of states, which in doped crystals missed measurements by more, nearly always falling short, and sometimes had the wrong sign.", "The highest power factor is sought among the dopings of 10¹⁷ to 10²¹ per cm³ that give the coefficient the carriers' own sign, and leave the Fermi level within 0.5 eV of the gap.", "Doping only moves the Fermi level in the static crystal's bands, which is crude at 10²¹ per cm³. Phonon drag and polarons are left out, and whether the crystal can be so doped or so heated isn't calculated."], "caution": "Some of these results are doubtful; see the notes after them.", "structure": {"cell": {"a": 9.168, "b": 3.906, "c": 17.39, "beta": 101.98}, "sites": [["In", "2e", 0.0239, 0.25, 0.1035], ["In", "2e", 0.0711, 0.25, 0.6238], ["In", "2e", 0.327, 0.25, 0.9689], ["In", "2e", 0.4719, 0.25, 0.7768], ["In", "2e", 0.6442, 0.25, 0.4531], ["In", "2e", 0.8172, 0.25, 0.6875], ["S", "2e", 0.1163, 0.25, 0.8485], ["S", "2e", 0.1671, 0.25, 0.4971], ["S", "2e", 0.2381, 0.25, 0.2286], ["S", "2e", 0.537, 0.25, 0.0894], ["S", "2e", 0.5583, 0.25, 0.5898], ["S", "2e", 0.7511, 0.25, 0.324], ["S", "2e", 0.8313, 0.25, 0.9675]], "relaxed_in": "r²SCAN", "starting_structure": "a measured one from the Crystallography Open Database"}, "values": {"net_doping_per_cm3": [1e+18, 1e+19, 1e+20, 1e+21], "seebeck_coefficient_microvolt_per_K": {"300 K": [406, 216, 73, 17], "600 K": [365, 302, 129, 37], "900 K": [-18, 249, 173, 55]}, "seebeck_coefficient_with_scattering_by_density_of_states_microvolt_per_K": {"300 K": [356, 167, 32, 1], "600 K": [334, 243, 71, -10], "900 K": [60, 221, 106, -6]}, "seebeck_coefficient_by_axis_microvolt_per_K": {"best conducting": {"300 K": [404, 213, 70, 22], "600 K": [421, 297, 120, 54], "900 K": [-75, 288, 157, 79]}, "second": {"300 K": [412, 221, 79, null], "600 K": [331, 316, 149, 18], "900 K": [144, 244, 202, 27]}, "third": {"300 K": [406, 214, 68, -11], "600 K": [287, 293, 116, -11], "900 K": [-165, 164, 147, 3]}}, "conductivity_over_relaxation_time_1e18_per_ohm_m_s": {"300 K": [0.056, 0.55, 4.7, 17], "600 K": [0.06, 0.48, 4.2, 17], "900 K": [0.31, 0.49, 3.5, 16]}, "conductivity_over_relaxation_time_by_axis_1e18_per_ohm_m_s": {"best conducting": {"300 K": [0.087, 0.84, 7.0, 30], "600 K": [0.085, 0.71, 6.0, 30], "900 K": [0.38, 0.65, 4.8, 29]}, "second": {"300 K": [0.051, 0.51, 4.7, 17], "600 K": [0.061, 0.47, 4.4, 17], "900 K": [0.33, 0.54, 4.0, 16]}, "third": {"300 K": [0.031, 0.3, 2.5, 3.1], "600 K": [0.034, 0.26, 2.1, 3.9], "900 K": [0.21, 0.27, 1.7, 4.2]}}, "undoped_seebeck_coefficient_microvolt_per_K": {"300 K": -72, "600 K": -61, "900 K": -74}, "undoped_seebeck_coefficient_with_scattering_by_density_of_states_microvolt_per_K": {"300 K": -120, "600 K": 2, "900 K": 18}, "undoped_seebeck_coefficient_by_axis_microvolt_per_K": {"best conducting": {"300 K": -279, "600 K": -162, "900 K": -131}, "second": {"300 K": 225, "600 K": 153, "900 K": 96}, "third": {"300 K": -199, "600 K": -214, "900 K": -211}}, "undoped_conductivity_over_relaxation_time_1e18_per_ohm_m_s": {"300 K": 0.00014, "600 K": 0.037, "900 K": 0.31}, "undoped_conductivity_over_relaxation_time_by_axis_1e18_per_ohm_m_s": {"best conducting": {"300 K": 0.00017, "600 K": 0.044, "900 K": 0.38}, "second": {"300 K": 0.00016, "600 K": 0.04, "900 K": 0.31}, "third": {"300 K": 9.9e-05, "600 K": 0.027, "900 K": 0.22}}, "undoped_carriers_of_each_sign_per_cm3": {"300 K": 1200000000000000.0, "600 K": 3.5e+17, "900 K": 3.5e+18}, "fermi_level_below_the_valence_band_top_eV": {"300 K": [-0.06, 0.01, 0.13, 0.43], "600 K": [-0.17, -0.05, 0.11, 0.42], "900 K": [-0.21, -0.13, 0.07, 0.4]}, "conductivity_mass_in_electron_masses": {"300 K": [0.5, 0.51, 0.6, 1.7], "600 K": [0.58, 0.59, 0.68, 1.7], "900 K": [0.71, 0.72, 0.81, 1.7]}, "seebeck_mass_in_electron_masses": {"300 K": [0.51, 0.51, 0.54, 0.56], "600 K": [0.53, 0.53, 0.54, 0.62], "900 K": [0.54, 0.54, 0.55, 0.62]}, "highest_power_factor_over_relaxation_time_1e10_W_per_m_K2_s": {"300 K": 3.0, "600 K": 7.1, "900 K": 10}, "doping_at_that_power_factor_per_cm3": {"300 K": 3e+19, "600 K": 7e+19, "900 K": 1e+20}, "seebeck_coefficient_at_that_power_factor_microvolt_per_K": {"300 K": 138, "600 K": 155, "900 K": 165}, "gap_of_these_bands_eV": 0.46}, "ground_state": {"method": "r²SCAN", "program": "dft", "energy_above_hull_meV_per_atom": 23, "magnetic_order": "none"}, "notes_on_the_results": {"notes": ["The undoped crystal's own electrons and holes change the coefficient by 10 μV/K or more up to 10¹⁸ per cm³ at 600 K and up to 10¹⁹ at 900 K, and the second set's often at heavier doping and lower temperature too. Those values, of which some even have their sign reversed, hang on the gap, and on giving electrons and holes the same relaxation time. r²SCAN usually makes a gap too narrow. HSE06 gives these bands a gap of 0.81 eV.", "The bands have a gap of 0.46 eV, against a gap of 0.46 eV without spin–orbit coupling.", "The sums count the calculated bands' states within 1.2 eV of the band edges, with BoltzTraP2's limit on the Fermi function's argument (fd._FD_XMAX) set to 60. For the second set, our script finds the mean squared velocity at each energy in bins of 0.005 meV, on up to eight randomly shifted k-meshes.", "BoltzTraP2 interpolated the bands from 579 k-points that symmetry leaves distinct, and misses further points near the edges by about 1 meV. The crystal's lattice planes lie up to 17.0 Å apart, so each k-point near a band edge was put on a line of 16 across the zone, at right angles to those planes. As a check, the sums were repeated with lines of half as many, and with a Fourier series that is smoother from one line to the next, each time with other random shifts. That changes the given tables of Seebeck coefficients and conductivities by 4% or less, with a coefficient's size taken as at least 86 μV/K and at most 500. Any that it changes by over 5%, or doesn't give, is null, as is an axis's coefficient wherever its conductivity is. So is any mass or power factor that rests on one, or itself changes by over 10%, or whose best doping isn't settled.", "The undoped values hang on the gap, and the coefficient above all on the assumption that electrons and holes have the same relaxation time. At 600 and 900 K the two sets disagree even in its sign, so the bands alone don't settle it. At 300 K they hold only for a perfect crystal, since a real one's defects can outnumber so few carriers.", "The remaining notes are on the crystal's structure and ground state.", "In r²SCAN, a gap as narrow as this crystal's is often half the real one, or less."]}, "run_times": {"this_property": ["r²SCAN+SOC single point with band energies, 6 runs (26 atoms, 36 k-points): from 48 s (bands at 25 k-points) to 9.4 min (bands at 148 k-points) on 16 vCPUs, summing to 19 min.", "BoltzTraP2, band interpolation and Boltzmann transport, 3 runs (26 atoms, 8 bands): from 6 s (295 irreducible k-points) to 18 s (579 irreducible k-points) on 4 vCPUs (AMD EPYC), summing to 40 s.", "Together these used 5.2 vCPU-hours."]}}